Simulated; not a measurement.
{"formula": "Cs2PtC2", "space_group": "P-3m1", "property": "refractive index and optical absorption", "method": {"name": "r²SCAN with spin–orbit coupling, by independent particles, with the shift that would give HSE06's gap without the coupling, and without excitons, local fields or phonons", "program": "dft", "known_error": "In our tests it missed 15 measured gaps of compounds of Tl, Pb or Bi by 0.4 eV on average, mostly too low, and eight refractive indices were 4% too high."}, "notes": ["Each transition is smeared by 0.1 eV, which limits how well an onset is placed.", "The onsets share the error of HSE06's gap. In our tests on nine compounds of Pd, Pt or Ir without moments, none an oxide, fluoride or chloride, HSE06 missed the measured gap by 0.3 eV on average, either way.", "The remaining notes are on the crystal's structure and ground state.", "In an intermetallic compound, boride, carbide or silicide of a transition metal, the gap in r²SCAN can be too wide as well as too narrow.", "With spin–orbit coupling a gap in r²SCAN is usually too narrow, so it needn't be nearer the real one than the gap without."], "structure": {"cell": {"a": 5.69, "c": 5.216}, "sites": [["Cs", "2d", "1/3", "2/3", 0.2757], ["Pt", "1a", 0, 0, 0], ["C", "2c", 0, 0, 0.3786]], "relaxed_in": "r²SCAN", "starting_structure": "a measured one from the Crystallography Open Database"}, "values": {"refractive_index_at_long_wavelengths": 2.4, "electronic_permittivity": 6.11, "refractive_index_at_589_nm": 3.24, "refractive_index_at_589_nm_by_polarisation": {"across c": 2.16, "along c": 5.39}, "birefringence_at_long_wavelengths": 1.271, "birefringence_at_589_nm": 3.231, "abbe_number": null, "onset_of_direct_absorption_at_1_per_μm_eV": 1.69, "onset_above_band_gap_eV": 0.16, "onset_of_direct_absorption_at_10_per_μm_eV": 1.94, "direct_absorption_at_589_nm_per_μm": 16, "efficiency_of_an_ideal_solar_cell_0.5_μm_thick_by_direct_absorption_percent": 26.4}, "ground_state": {"method": "r²SCAN", "program": "dft", "energy_above_hull_meV_per_atom": 0, "magnetic_order": "none"}, "notes_on_the_results": {"notes": ["Every transition is moved up by 0.56 eV, which without the coupling would make the least direct gap 2.00 eV, as in HSE06. The coupling narrows r²SCAN's least direct gap by 0.42 eV, to 1.02 eV, which the shift makes 1.57 eV. It narrows r²SCAN's band gap by 0.39 eV, and the same change turns the 1.93 eV in HSE06 into 1.54 eV.", "Some polarisation reaches 1 per μm at 1.65 eV, and at 2.07 eV all of them do, a spread of 0.42 eV. By axis, it is first reached at 2.07 eV across c and 1.65 eV along c.", "Up to 9 eV, the mean ε₂, smoothed, has peaks of 12 at 2.3 eV and 4.3 at 4.4 eV.", "Light of 589 nm lies above the direct gap, so the index there is the real part of a complex one, which we haven't tested and which can change fast with the wavelength. The mean index doesn't rise from 656 nm to 486, where it is 3.15 and 2.23, so it has no Abbe number.", "The mean indices, the absorption, its onsets and the efficiency are from n and k averaged over the three principal polarisations, whose permittivities are the eigenvalues of the complex tensor. The electronic permittivity is the mean of those eigenvalues in the static limit, and so needn't be the mean index squared. At 589 nm the three polarisations have indices of 2.16, 2.16 and 5.39, and coefficients 4πk/λ of 1.3, 1.3 and 44 per μm. Where the polarisations differ much, a real film or powder can be far from their mean, depending on its grains' size and orientation.", "Sunlight (AM1.5G) offers 27.7 mA/cm² above the band gap of 1.54 eV, of which a film 500 nm thick on a mirror, with no reflection at its front, absorbs 23.2. With only the radiative loss of a perfect absorber with that gap, a film's efficiency would be 26.4%.", "Without the coupling, by the same functional and shift, absorption would reach 1 per μm at 2.00 eV, which is 0.07 eV above its band gap of 1.93 eV; the spread between polarisations would be 0.10 eV; at 589 nm the absorption would be 18 per μm and the index 3.56; a film's efficiency would be 21.9%."]}, "run_times": {"this_property": ["r²SCAN single point, 2 runs (5 atoms): 7 s (80 k-points) and 7 s (336 k-points) on 4 vCPUs (AMD EPYC).", "HSE06 single point with band energies (5 atoms, 5×5×5 k-mesh, bands at 9 k-points): 15 s on 16 vCPUs (AMD EPYC).", "r²SCAN+SOC single point with band energies (5 atoms, 80 k-points, with a search for the band edges over many further k-points): 5 s on 16 vCPUs (AMD EPYC).", "r²SCAN+SOC single point with independent-particle optics (5 atoms, 252 k-points, 16,128-point k-mesh for the optics, 64 empty bands): 14 min on 16 vCPUs (AMD EPYC).", "r²SCAN single point with independent-particle optics (5 atoms, 252 k-points, 16,128-point k-mesh for the optics, 32 empty bands): 56 s on 16 vCPUs (AMD EPYC).", "r²SCAN single point with independent-particle optics (5 atoms, 150 k-points, 32 empty bands): 2.3 min on 4 vCPUs (AMD EPYC).", "Together these used 4.4 vCPU-hours."]}}